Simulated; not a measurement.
{"formula": "Sr3LaTi4O12", "space_group": "Amm2", "property": "orbital make-up of the electronic states", "method": {"name": "r²SCAN+U (U = 1.4 eV on Ti), with Löwdin's projections of the states", "program": "our DFT code", "known_error": "In our tests on eleven compounds of Cr to Ni, VASP's U, which acts on other orbitals than our DFT code's, gave the d states 1 to 9 points more of the valence edge, in one made the lowest empty state another band's, and moved the d states' centre up by up to 0.4 eV and the anion's p down by up to 0.6 in the five where those were compared, while another choice of orbitals often changes a share by 10 to 60% of itself."}, "notes": ["Our DFT code projects the states on free atoms' orbitals, made orthogonal by Löwdin's method, and our own script averages over energy, so counts and shares are approximate.", "A shell's centre is the mean energy of the middle 80% of its filled states, over all its element's atoms, and its marks are the means around their 10% and 90% points. Its count includes its share of the bonds, so a formally empty shell has one too.", "What a shell has below the lowest energy that is counted, as in the 2s bands of N, O and F, is left out, so its count can be short.", "Energies are from the Fermi level, and states are counted down to −12 eV. A shell may have gaps between its marks, so its centre is a mean and needn't be a level. Weight in a distant band can pull a mark far out, and the centre too.", "The U lowers the filled states of the shell that it acts on and raises the empty ones, so these figures depend on its size.", "Densities of states are of both spins, and are converged to about 5%, except beside narrow peaks and in dips. Those at the Fermi level are averaged over about 0.1 eV, so beside a steep edge they take in its tail.", "The rest of the states lies in shells that aren't named, such as most elements' outer s, or in no orbital, as between the atoms. Most metals' empty p shells aren't projected on, so their neighbours' counts and shares take in part of that weight.", "The empty d shell of Sr is projected on for the shares, and not for the counts.", "The d shells of Sr and La are wide enough to take in part of the neighbours' states, so their weight in the filled states and at the Fermi level can be too high.", "The f shell of La is empty in the free atom, so its count is mixed in from other states, and its weight in the filled states and at the Fermi level depends much on the projection.", "The remaining notes are on the crystal's structure and ground state.", "r²SCAN+U can choose the wrong magnetic order, or give one to a crystal that really has none."], "caution": "The crystal's structure or ground state is in some doubt; see the notes after the results.", "structure": {"cell": {"a": 7.807, "b": 7.811, "c": 7.887}, "sites": [["Sr", "2a", 0, 0, 0], ["Sr", "2a", 0, 0, 0.4979], ["Sr", "2b", 0.5, 0, 0.5031], ["La", "2b", 0.5, 0, 0.006], ["Ti", "8f", 0.2486, 0.2496, 0.2515], ["O", "4c", 0.2224, 0, 0.2459], ["O", "4c", 0.287, 0, 0.761], ["O", "4d", 0, 0.2195, 0.7506], ["O", "4e", 0.5, 0.2155, 0.2471], ["O", "8f", 0.2548, 0.2482, 0.5012]], "relaxed_in": "r²SCAN+U (U = 1.4 eV on Ti)", "starting_structure": "a guess, made by putting other elements into another crystal's structure, and relaxing or resizing it with learned potentials"}, "values": {"filled_shells": {"La 5d": {"electrons_per_atom": 1.1, "centre_eV": -5.83, "lower_mark_eV": -7.2, "upper_mark_eV": -4.1}, "La 4f": {"electrons_per_atom": 0.2, "centre_eV": -4.74, "lower_mark_eV": -6.5, "upper_mark_eV": -3.0}, "Ti 3d": {"electrons_per_atom": 2.0, "centre_eV": -5.91, "lower_mark_eV": -7.1, "upper_mark_eV": -1.7}, "O 2p": {"electrons_per_atom": 5.0, "centre_eV": -5.28, "lower_mark_eV": -7.0, "upper_mark_eV": -3.7}}, "states_at_the_fermi_level_per_eV_per_atom": 0.15, "mean_states_per_eV_per_atom_in_ranges_from_the_fermi_level": {"−1.5 to 0 eV": 0.033, "−0.3 to 0 eV": 0.13, "0 to 0.3 eV": 0.25, "0 to 1.5 eV": 0.55}, "shares_at_the_fermi_level_percent": {"Ti 3d": 89, "O 2p": 7, "Sr 4d": 2, "La 4f": 1, "La 5d": 1, "the rest": 1}, "states_at_the_fermi_level_per_eV_per_atom_of_its_element": {"Sr 4d": 0.015, "La 5d": 0.028, "La 4f": 0.037, "Ti 3d": 0.66, "O 2p": 0.017}}, "ground_state": {"method": "r²SCAN+U", "program": "our DFT code", "energy_above_hull_meV_per_atom": 0, "magnetic_order": "ferromagnetic"}, "notes_on_the_results": {"notes": ["Within 1.5 eV of the Fermi level the density of states, per eV and atom and averaged over about 0.1 eV, is highest (0.93) at the upper end of that range. Unaveraged, it is under 0.002, as in a gap or a very light band, from about −3.18 to −0.53 eV.", "The remaining notes are on the crystal's structure and ground state.", "The crystal's relaxation began in space group Pm with 20 atoms in the primitive cell, and ended within 0.03 Å of the higher symmetry of space group Amm2.", "The electrons with a U may settle in several states, and this is the lowest that a search found in this cell.", "The ground state's Fermi level lies about 0.5 eV above a gap of about 2.6 eV, with 1 electron between them for every 20 atoms.", "The crystal comes out as a metal with its U, which suits insulators: a U favours moments, and an order of charges or orbitals that would open a gap can be missed."]}, "run_times": {"this_property": ["Our DFT code, r²SCAN+U single point with density of states, 2 runs (20 atoms, 245 k-points, 1,296-point k-mesh for the density of states, spin-polarised): 4.5 to 4.9 min each on 16 vCPUs (AMD EPYC).", "Of these, the runs added for the analysis of the shells (methods run: r²SCAN+U) used 73 vCPU-minutes.", "Of these, the runs added for the analysis of the Fermi level (methods run: r²SCAN+U) used 78 vCPU-minutes.", "A calculation may also rest on runs that weren't added for it."]}}